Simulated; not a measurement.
{"material": "A free film of β (C2/m) Ga2O3 with (100) faces, 6 layers of cations thick, in a 2×1 cell, at its crystal's own lattice, bare, doped with 1 × (1 Sn for Ga and 1 N for O) in the cell", "series": ["A free film of β (C2/m) Ga2O3 with (100) faces, 6 layers of cations thick, in a 2×1 cell, at its crystal's own lattice, bare, doped with 1 × (a dopant's neutral group) in the cell. What changes is the dopant."], "method": "Plane-wave PAW DFT in VASP 6.6.1, with static nuclei and a 600 eV cutoff, on a neutral periodic film of Ga23SnO35N with 14 Å of vacuum and a dipole correction. It was cut from the crystal's r²SCAN+rVV10 structure (indexed on a cell of 12.246, 3.042 and 5.813 Å at 90.0°, 103.8° and 90.0°), with a face of 6.084 × 5.813 Å at 90.0°. Energies are on a 3×3 k-mesh. Levels are on a 3×4 one with Γ, which can miss a band's edge, and so are HSE06's energies, as differences from r²SCAN+rVV10's. One-shot HSE06 is HSE06's energy and levels on r²SCAN+rVV10's orbitals, without self-consistency. There is no vibrational energy, substrate or electrode. The cell has 24 cation sites, 4 in each layer, so the dopants aren't dilute. At each depth the learned potential PET-MAD, with an electrostatic term of ours, searched their sites and surroundings, from the undoped film's r²SCAN+rVV10 structure. The dopants stay in the named layers of cations, or for an anion beside them, and anything that only balances their charge may lie about a layer further. The middle is only 2 layers under a face's, so it isn't the bulk. It is both central layers, which dopants may share, so the sign of the vacuum's step there can depend on which the search took. r²SCAN+rVV10 relaxed the lowest few, with every atom free and steps from PET-MAD, and the other functionals' values are single points on the lowest that keeps the phase, or failing that the lowest. For the solution energy the undoped film takes up 1 cation of rutile SnO2 and 1 NH3 and gives off 1 cation of β-Ga2O3 and 1.5 H2O, with molecules as free ones at 0 K. By our own mark, a doped film keeps its phase if the bonds of the half of its cations that lie furthest from the dopants are, as vectors, within 0.16 Å of the undoped film's on average.", "known_errors": ["r²SCAN+rVV10's segregation energies, against 4 estimated from annealed surfaces (Y in ZrO2 and Al2O3, Ca in MgO and Mg in Al2O3): 143% off on average (our mark is 50%), and 3 are too large in size; 4 of 4 have the right sign. This missed our marks. Their trends across dopants, and the solution energies, are unchecked.", "The crystals' ionisation energies in HSE06, one-shot or self-consistent, against 9 from photoemission on oxides and GaN: 7% off on average (our mark is 10%), and 3 are too large in size; the changes between them are 71% off (mark 50%), and 24 of 27 go the right way. This missed our marks.", "A search with twice the effort, from another seed, found a lower form, by over 0.05 eV a cell, in 3 of 35 of the dopants' depths that keep their phase. The largest gain was 1.05 eV a cell, or 70% of their mean solution energy.", "In PBEsol, Quantum ESPRESSO's energies for each area differ from VASP's by 1.1% on average, in 82 of our bare films.", "On average over the 11 of our bare Ga2O3 films that had both, one-shot HSE06 differs from self-consistent HSE06 by 0.3% in the energy for each area, +0.09 eV (+1.2%) in the ionisation energy and +0.02 eV (+0.5%) in the gap.", "A dopant's own empty level may be further off. One-shot gaps are wider than self-consistent ones by 10% in TiO2, 32% in CeO2, and within 5% of them in our other compounds that had both.", "A doped film often has several nearly tied forms, and which is lowest can change the vacuum's step by 1 eV, or as much as its whole size."], "thickness_at_the_crystal's_density_nm": 1.78, "segregation_energy_eV_per_Sn": {"about": "The film's energy with the dopants there, over that with them in its middle.", "in the top layer": {"r²SCAN+rVV10": 0.055, "r²SCAN": 0.085, "PBEsol": 0.118, "LDA": 0.024, "one-shot HSE06": 0.169, "methods_agree_on_the_sign": "too close to tell"}, "in the second layer": {"r²SCAN+rVV10": -0.088, "r²SCAN": -0.092, "PBEsol": -0.087, "LDA": -0.091, "one-shot HSE06": -0.098, "methods_agree_on_the_sign": "yes"}}, "about_the_edges": "Against the vacuum beside each face. The film's own edges are its last filled and first empty levels, wherever in the film they lie.", "the_undoped_film's_own_edges_eV": {"r²SCAN+rVV10": {"top": {"ionisation_energy": 7.34, "electron_affinity": 4.44}, "bottom": {"ionisation_energy": 7.34, "electron_affinity": 4.44}, "gap": 2.9}, "one-shot HSE06": {"top": {"ionisation_energy": 8.18, "electron_affinity": 4.12}, "bottom": {"ionisation_energy": 8.18, "electron_affinity": 4.12}, "gap": 4.05}}, "about_the_sites": "Coordinations are Hoppe's effective ones, with their weighted bond lengths, and charges are Bader's.", "with_the_dopants": {"in the top layer": {"search": "PET-MAD relaxed 573 starts, of which 0 left the phase, and r²SCAN+rVV10 relaxed 1. Of PET-MAD's starts, 1 came from the forms that like dopants or hosts take.", "r²SCAN+rVV10_change_in_the_bonds_far_from_them_A": 0.0, "that_change_in_each_layer_from_the_top_A": [0.11, 0.02, 0.0, 0.0, 0.0, 0.0], "solution_energy_eV_per_Sn": {"r²SCAN+rVV10": 2.011, "r²SCAN": 1.985, "PBEsol": 1.691, "LDA": 1.808, "one-shot HSE06": 1.793, "methods_agree_on_the_sign": "yes"}, "change_from_the_undoped_film_in_the_top's_vacuum_over_the_bottom's_eV": {"r²SCAN+rVV10": 0.1, "r²SCAN": 0.1, "PBEsol": 0.06, "LDA": 0.06}, "the_film's_own_edges_eV": {"r²SCAN+rVV10": {"top": {"ionisation_energy": 6.36, "electron_affinity": 4.55}, "bottom": {"ionisation_energy": 6.26, "electron_affinity": 4.45}, "gap": 1.81}, "one-shot HSE06": {"top": {"ionisation_energy": 7.03, "electron_affinity": 4.25}, "bottom": {"ionisation_energy": 6.93, "electron_affinity": 4.15}, "gap": 2.78}}, "r²SCAN+rVV10_sites": [{"what": "Sn", "depth_under_the_top_layer_A": -0.4, "coordination": 4.9, "bond_A": 2.05, "bader_charge_e": 2.37}, {"what": "N", "depth_under_the_top_layer_A": -0.73, "distances_to_those_before_A": [2.01], "as": "1 N on 3 cations at 1.93 Å, -1.51 e"}]}, "in the second layer": {"search": "PET-MAD relaxed 573 starts, of which 0 left the phase, and r²SCAN+rVV10 relaxed 2. Of PET-MAD's starts, 1 came from the forms that like dopants or hosts take. The others ended +0.26 eV from this one.", "r²SCAN+rVV10_change_in_the_bonds_far_from_them_A": 0.01, "that_change_in_each_layer_from_the_top_A": [0.02, 0.1, 0.07, 0.02, 0.01, 0.0], "solution_energy_eV_per_Sn": {"r²SCAN+rVV10": 1.867, "r²SCAN": 1.808, "PBEsol": 1.486, "LDA": 1.694, "one-shot HSE06": 1.526, "methods_agree_on_the_sign": "yes"}, "change_from_the_undoped_film_in_the_top's_vacuum_over_the_bottom's_eV": {"r²SCAN+rVV10": -0.22, "r²SCAN": -0.22, "PBEsol": -0.2, "LDA": -0.2}, "the_film's_own_edges_eV": {"r²SCAN+rVV10": {"top": {"ionisation_energy": 7.03, "electron_affinity": 4.37}, "bottom": {"ionisation_energy": 7.24, "electron_affinity": 4.59}, "gap": 2.65}, "one-shot HSE06": {"top": {"ionisation_energy": 7.75, "electron_affinity": 4.07}, "bottom": {"ionisation_energy": 7.97, "electron_affinity": 4.29}, "gap": 3.68}}, "r²SCAN+rVV10_sites": [{"what": "Sn", "depth_under_the_top_layer_A": 3.42, "coordination": 5.9, "bond_A": 2.069, "bader_charge_e": 2.5}, {"what": "N", "depth_under_the_top_layer_A": 3.67, "distances_to_those_before_A": [2.05], "as": "1 N on 4 cations at 1.96 Å, -1.59 e"}]}, "in the middle": {"search": "PET-MAD relaxed 573 starts, of which 0 left the phase, and r²SCAN+rVV10 relaxed 3. Of PET-MAD's starts, 1 came from the forms that like dopants or hosts take. The others ended +0.07 and +0.30 eV from this one.", "r²SCAN+rVV10_change_in_the_bonds_far_from_them_A": 0.01, "that_change_in_each_layer_from_the_top_A": [0.0, 0.01, 0.02, 0.1, 0.07, 0.02], "solution_energy_eV_per_Sn": {"r²SCAN+rVV10": 1.956, "r²SCAN": 1.901, "PBEsol": 1.573, "LDA": 1.784, "one-shot HSE06": 1.624, "methods_agree_on_the_sign": "yes"}, "change_from_the_undoped_film_in_the_top's_vacuum_over_the_bottom's_eV": {"r²SCAN+rVV10": -0.17, "r²SCAN": -0.17, "PBEsol": -0.15, "LDA": -0.16}, "the_film's_own_edges_eV": {"r²SCAN+rVV10": {"top": {"ionisation_energy": 6.97, "electron_affinity": 4.41}, "bottom": {"ionisation_energy": 7.14, "electron_affinity": 4.58}, "gap": 2.56}, "one-shot HSE06": {"top": {"ionisation_energy": 7.68, "electron_affinity": 4.1}, "bottom": {"ionisation_energy": 7.84, "electron_affinity": 4.27}, "gap": 3.58}}, "r²SCAN+rVV10_sites": [{"what": "Sn", "depth_under_the_top_layer_A": 9.36, "coordination": 5.9, "bond_A": 2.068, "bader_charge_e": 2.5}, {"what": "N", "depth_under_the_top_layer_A": 9.58, "distances_to_those_before_A": [2.05], "as": "1 N on 4 cations at 1.97 Å, -1.59 e"}]}}, "r²SCAN+rVV10_structure_with_the_dopants_in_the_second_layer": {"cell_A": [[6.084, 0.0, 0.0], [0.0, 5.813, 0.0], [0.0, 0.0, 30.1]], "fractional_positions": {"O": "0.7491 0.7070 0.7681; 0.7488 0.2760 0.7681; 0.2487 0.7070 0.7677; 0.2489 0.2756 0.7677; 0.9974 0.9903 0.7046; 0.4998 0.9899 0.7028; 0.4993 0.4929 0.6966; 0.9982 0.4907 0.6954; 0.7402 0.2110 0.6331; 0.2574 0.2280 0.6316; 0.7455 0.7586 0.6286; 0.5091 0.9695 0.5658; 0.9904 0.9755 0.5649; 0.9963 0.5207 0.5624; 0.5065 0.5156 0.5621; 0.2513 0.2370 0.4986; 0.7496 0.2380 0.4975; 0.2511 0.7506 0.4966; 0.7508 0.7513 0.4946; 0.0018 0.4688 0.4311; 0.4994 0.4691 0.4307; 0.0018 0.0203 0.4287; 0.4993 0.0201 0.4287; 0.7506 0.2206 0.3679; 0.2504 0.2199 0.3678; 0.7504 0.7776 0.3659; 0.2503 0.7770 0.3658; 0.5004 0.4933 0.3038; 0.0003 0.4933 0.3038; 0.5004 0.0002 0.2966; 0.0002 0.0002 0.2966; 0.2503 0.7139 0.2325; 0.7503 0.7139 0.2324; 0.2503 0.2822 0.2319; 0.7503 0.2822 0.2319", "Ga": "0.4990 0.4914 0.7592; 0.9989 0.4913 0.7586; 0.7446 0.9915 0.7395; 0.2525 0.9915 0.7390; 0.7454 0.4894 0.6621; 0.2521 0.5044 0.6610; 0.4931 0.9949 0.6353; 0.2555 0.7216 0.5618; 0.7482 0.7301 0.5584; 0.5023 0.2389 0.5328; 0.9986 0.2474 0.5318; 0.0032 0.7455 0.4610; 0.4986 0.7447 0.4609; 0.2508 0.2573 0.4344; 0.7503 0.2588 0.4340; 0.5001 0.9835 0.3614; 0.0007 0.9836 0.3614; 0.2504 0.4987 0.3378; 0.7504 0.4995 0.3378; 0.2503 0.9988 0.2612; 0.7503 0.9989 0.2612; 0.0003 0.4978 0.2408; 0.5003 0.4978 0.2408", "Sn": "0.0045 0.9983 0.6354", "N": "0.2574 0.7690 0.6272"}}, "run_times": ["a crystal's r²SCAN+rVV10 relaxation in VASP, with steps from PET-MAD, 2 runs (6 to 10 atoms): 367 to 616 s each on 16 vCPUs (AMD EPYC).", "a search of the faces with the learned potential PET-MAD, 4 runs (30 to 60 atoms): 108 to 244 s each on 16 vCPUs (AMD EPYC).", "a film's r²SCAN+rVV10 relaxation in VASP, with steps from PET-MAD (30 atoms): 714 s on 16 vCPUs (Intel Xeon).", "a film's r²SCAN+rVV10 relaxation in VASP, with steps from PET-MAD, 7 runs (60 atoms): 1,029 to 2,311 s each on 32 vCPUs (AMD EPYC, Intel Xeon).", "a search of the dopants' sites with the learned potential PET-MAD, 12 runs (60 atoms): 93 to 225 s each on 32 vCPUs (AMD EPYC, Intel Xeon).", "a search of the dopants' sites with the learned potential PET-MAD, 3 runs (60 atoms): 14 to 22 s each on 8 vCPUs (AMD EPYC, Intel Xeon).", "a film's single points in VASP, in r²SCAN+rVV10, r²SCAN, PBEsol and the LDA, with Bader's charges by critic2, 4 runs (60 atoms): 1,448 to 1,642 s each on 32 vCPUs (AMD EPYC, Intel Xeon).", "a film's one-shot HSE06 single point in VASP, after one in r²SCAN+rVV10, 4 runs (60 atoms): 1,880 to 2,772 s each on 32 vCPUs (AMD EPYC).", "a crystal's single points in VASP, in r²SCAN+rVV10, r²SCAN, PBEsol and the LDA, with Bader's charges by critic2, 3 runs (6 to 20 atoms): 281 to 349 s each on 16 vCPUs (AMD EPYC, Intel Xeon).", "a crystal's one-shot HSE06 single point in VASP, after one in r²SCAN+rVV10, 3 runs (6 to 20 atoms): 450 to 770 s each on 16 vCPUs (AMD EPYC).", "a molecule's r²SCAN+rVV10 relaxation in VASP, and its single points in the other functionals, 2 runs (3 to 4 atoms): 344 to 457 s each on 16 vCPUs (AMD EPYC, Intel Xeon)."]}